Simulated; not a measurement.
{"film": "amorphous In–Ga oxide (In:Ga = 1:5)", "defect": "one added O", "series": "Added O atoms in amorphous In–Ga oxide (In:Ga = 1:5), from site to site", "method": "Plane-wave PAW DFT in our DFT code, at the one k-point (¼, ¼, ¼) and at the film's own fixed lattice. r²SCAN found the structures, with the middle of a smooth cutoff at 330 eV in the searches and then at 540 eV. HSE06, DD-PBE0 and HISS are single points at those structures, at 510 eV. DD-PBE0 has 1/ε∞ = 0.298 of exact exchange, by the film's calculated ε∞, and HISS is a double range-separated hybrid. An even number of electrons was relaxed without spin, and then tested for a lower magnetic state in r²SCAN, but in the hybrids only at a peroxide's saddles with a narrow gap. \"HSE06, relaxed\" is no single point, but has each structure converged again in HSE06. At each charge DFT relaxed starting structures about the site. Where a first round of those gave a form of the wanted sort, with an even number of electrons, a learned potential proposed more. The lowest form of that sort was taken, which needn't be the lowest in the cell. Where hops were searched, it then settled, step by step, into any lower minimum that it reaches with its charge kept, either over less than 0.2 eV or, if that minimum is no hop away, by a way no higher than its lowest hop. The film wasn't annealed about it. At −2 the added O is an oxide ion like the rest, and is taken to be the one that is left over when all O are matched to the perfect film's sites by the least movement. At 0 two O are bonded, as a peroxide. The first starts lay within about 3.5 Å of the chosen O, and were followed wherever they relaxed to. The charge −1, which has one hole within 4.2 Å of the added O, was searched from their forms. A single hole counts as trapped if two atoms have at least 0.45 of its spin in r²SCAN, by Hirshfeld's moments. r²SCAN tends to spread a hole, and to distort the film too little about it. It may find none where a hybrid would, and the hybrids' single points may bind one too weakly. That, or a missed form, would make the correlation energy U too low. So a hole was also relaxed in HSE06 directly, with the metals pushed back from one O near the defect, and the spin set there. It began from r²SCAN's lowest minimum, or from the form with no hole, and r²SCAN's starts may include its result. In \"HSE06, relaxed\", levels and comparisons between sites take the lower of the two forms, unless that hole went over 4.2 Å away. Where it's over 0.1 eV the lower, those comparisons leave out the other methods' values that involve this charge, as a film's means always do. They leave out those values in every method where HSE06's hole didn't stay at the defect, and r²SCAN's lies over 0.2 eV above one that spread or went elsewhere. A formation energy has the Fermi level at the same method's conduction edge, counts O from ½O₂ at rest, and has Kumagai and Oba's correction for a charge's images. A level (q/q′) is the Fermi level at which those charges' lowest forms tie. Unless they say otherwise, levels are counted from the same method's conduction edge in the perfect cell, with its atoms at rest, so a positive one is in the band. The valence edge is that cell's highest filled level, and a level under it means that the holes would rather be in the band. Two charges' forms may lie at different places, and what is calculated from both then includes the energy of that move. The edges are from a 2×2×2 mesh through Γ. Electrons that spread over more than a quarter of the atoms are the band's, and give no value. Atoms' charges and spins, lengths and harmonic wavenumbers are r²SCAN's, the last with all but the defect's own atoms held. A free energy adds the ideal gases, those atoms' modes and an O₂'s spin states, less the chosen O's three modes for each O of the film that those atoms include or replace, and no other change in the film's vibrations or edges. To see whether the glass itself had relaxed, each of r²SCAN's forms was undone and relaxed, which can miss a gain. A form one hop away wasn't, and may include one. It's the end of a hop that was recorded, and others may end lower. In, Ga and Zn count as bonded to O, F or N within 2.65, 2.35 and 2.5 Å, and to Cl within 0.35 more. Two anions are bonded within 2.1 Å, or 2.3 with Cl. A metal's count of O leaves out an added O₂. Its bond to O is broken or made if it passes that length by 0.15 Å on both sides. Coordinates are in Å from the middle of the defect's anions, or from the O that has most of a lone hole, as are a form's distances to the chosen site and to other forms. The film's change leaves out any atom that is added or taken out, with its bonds.", "film's_making": "The film is modelled by 8 cubic, periodic and stoichiometric cells of 180 atoms, with no surface and no hydrogen of their own. A learned potential cooled each from a melt, at 10 K/ps from 1,900 to 700 K, at no pressure. r²SCAN relaxed the cells to zero pressure, though a cube keeps a shear stress of about 1 GPa, and aged them: it put a vacancy (neutral, and +2) or a proton at each O, or a hydride beside each metal atom, relaxed, undid that and relaxed again, and kept any form that was over 0.04 eV lower with no O–O or metal–metal bond. A wider search can still find lower ones. A sputtered or ALD film isn't made so, and its structure may differ.", "known_errors": "At 30 sites of ten such defects in three compositions, r²SCAN's search was repeated with up to twice the starts and other random shakes. Of their 55 forms, 51 kept their energy within 0.05 eV. The other four differed by 0.3 to 0.5 eV (20 to 35% of r²SCAN's mean gap), two each way, so a search can miss a lower form. In cells four times as large, relaxed again in r²SCAN at the lower cutoff and with no new search, 55 formation energies moved by 0.13 eV, and 39 levels by 0.12 (root mean squares; both about 9% of that gap). Those of charged added O, of two holes and of two trapped electrons moved by up to 0.5. At the same structures, 16 r²SCAN levels differed in VASP by 0.04 eV, and 47 formation energies by 0.08 (root mean squares; 3 and 6% of that gap). From each method's conduction edge, 27 two-electron levels of added O, and of N, F or Cl in an O's place, lay on average 0.60 eV higher in r²SCAN than in the RPA with G₀W₀'s edge, and 0.42 higher in HSE06 (20 and 14% of G₀W₀'s gap). DD-PBE0's and HISS's differed from the RPA's by 2 and 4% of it (root mean squares).", "lab_check": "No energy or level of this defect in an amorphous film was compared with a measurement, so those and their trends with composition are unchecked. We found no sound measured energy of a peroxide of In, Ga or Zn. In crystals, the enthalpies of making Li₂O₂, SrO₂ and BaO₂ from their metals' oxides and O₂ were compared with measured ones, at 298 K and with r²SCAN's harmonic modes. HSE06's were too high by 0.29 eV for each added O (a root mean square; 49% of their size), which misses our bar of 0.2 eV, DD-PBE0's by 49%, HISS's by 41% and r²SCAN's by 27%. HSE06's changes between metals were off by 17% of the measured changes, within our bar of 50%. HSE06's gap of amorphous InGaZnO₄ is 21% under measured ones, and DD-PBE0's and HISS's are 8 to 9% over.", "cell": {"atoms": "In12 Ga60 O108", "side_Å": 13.06, "film's_density_g/cm³": 5.5}, "site": "cell 4, site 140, an O that was chosen at random, apart from its cell's others", "cell's_gap_eV": {"r²SCAN": 2.01, "HSE06": 3.14, "DD-PBE0": 4.34, "HISS": 4.18, "HSE06, relaxed": 3.17}, "calculated_static_permittivity_in_the_correction": 11.8, "charges": [{"charge": "0", "starting_structures": "45", "it_is": "a peroxide ion", "bonds": ["O–O at 1.465 Å"], "its_anions": [{"atom": "O", "its_metals_(and_how_many_O_each_has)": "Ga at 1.89 Å (5 O), In at 2.19 Å (6 O)", "Bader_charge_e": -0.71}, {"atom": "O", "its_metals_(and_how_many_O_each_has)": "Ga at 1.92 Å (5 O), Ga at 1.99 Å (5 O)", "Bader_charge_e": -0.72}], "from_the_chosen_site_Å": 2.68, "film's_change": {"furthest_move": "O by 0.52 Å", "move_over_0.5_Å": "1 O", "bonds_broken": "1 Ga–O"}, "atoms_within_3.5_Å_xyz": "O 0.17 0.70 -0.15; O -0.17 -0.70 0.15; Ga -0.71 -1.25 -1.62; Ga -1.53 1.53 -0.07; Ga 0.91 -1.28 1.71; In 2.16 0.53 -1.04; O -2.19 -0.07 -1.27; O 2.36 -0.69 0.74; O 0.92 -0.69 -2.41; O 0.24 0.08 2.72; O -2.47 0.88 1.41; O -0.69 2.80 1.05; O -1.02 -2.89 -0.70; O 2.05 2.53 -0.15; O -0.59 -2.53 2.02; Ga -1.52 0.51 2.91; Ga 1.15 2.94 1.35; Ga -1.98 -2.72 0.86", "its_own_atoms'_wavenumbers_cm⁻¹": [913, 632, 578, 341, 317, 272], "formation_energy_eV": {"r²SCAN": 0.96, "HSE06": 1.12, "DD-PBE0": 1.09, "HISS": 1.02, "HSE06, relaxed": 1.11}, "to_add_for_a_free_energy_eV": {"against": "0.2 bar of O₂"}}, {"charge": "−1", "starting_structures": "10, of which 7 trapped their charge on other atoms", "its_anions": [{"atom": "O", "its_metals_(and_how_many_O_each_has)": "Ga at 1.90 Å (6 O), In at 2.12 Å (7 O)", "Bader_charge_e": -0.87, "spin": 0.69}], "atoms_with_at_least_0.1_of_the_hole's_spin": [{"atom": "O", "its_metals_(and_how_many_O_each_has)": "Ga at 1.90 Å (6 O), In at 2.12 Å (7 O)", "Bader_charge_e": -0.87, "spin": 0.69, "is_the_defect's_own_atom": true}, {"atom": "O", "its_metals_(and_how_many_O_each_has)": "Ga at 1.92 Å (5 O), Ga at 2.01 Å (6 O), Ga at 2.04 Å (5 O), In at 2.61 Å (7 O)", "Bader_charge_e": -1.21, "spin": 0.24, "from_the_first_Å": 2.32, "is_the_defect's_own_atom": false}], "from_the_chosen_site_Å": 3.2, "film's_change": {"furthest_move": "O by 1.14 Å", "move_over_0.5_Å": "5 O and 2 Ga", "bonds_broken": "3 Ga–O", "bonds_made": "3 Ga–O"}, "atoms_within_3.5_Å_xyz": "O 0.00 0.00 0.00; Ga -1.53 -0.19 1.10; In 1.80 -1.09 0.22; O -0.45 -1.87 1.31; O -0.79 1.03 2.44; O 0.74 -2.44 -1.13; O -1.33 1.25 -2.29; Ga -0.94 -2.77 -0.32; O -2.84 0.85 0.16; O 2.45 0.81 1.60; O -2.58 -1.75 -0.09; Ga 1.02 1.37 2.65; O 3.03 0.34 -0.95; Ga -2.93 0.72 -1.68", "formation_energy_eV": {"r²SCAN": -0.1, "HSE06": 0.09, "DD-PBE0": -0.38, "HISS": -0.24, "HSE06, relaxed": 0.07}, "of_which_the_images'_correction_in_r²SCAN_eV": 0.07, "the_hole_as_it_relaxed_in_HSE06_directly,_with_that_method's_lengths_and_spins": {"its_anions": [{"atom": "O", "its_metals_(and_how_many_O_each_has)": "Ga at 1.90 Å (6 O), In at 2.11 Å (7 O)", "spin": 0.73}], "atoms_with_at_least_0.1_of_the_hole's_spin": [{"atom": "O", "its_metals_(and_how_many_O_each_has)": "Ga at 1.90 Å (6 O), In at 2.11 Å (7 O)", "spin": 0.73, "is_the_defect's_own_atom": true}, {"atom": "O", "its_metals_(and_how_many_O_each_has)": "Ga at 1.92 Å (5 O), Ga at 2.00 Å (6 O), Ga at 2.05 Å (5 O), In at 2.60 Å (7 O)", "spin": 0.23, "from_the_first_Å": 2.3, "is_the_defect's_own_atom": false}], "from_the_chosen_site_Å": 3.2, "from_the_other_charges'_forms_Å": {"0": 2.0, "−2": 0.9}, "film's_change": {"furthest_move": "O by 1.13 Å", "move_over_0.5_Å": "5 O and 2 Ga", "bonds_broken": "3 Ga–O", "bonds_made": "3 Ga–O"}, "formation_energy_eV": {"HSE06, relaxed": 0.07}}}, {"charge": "−2", "starting_structures": "48", "it_is": "an oxide ion", "its_anions": [{"atom": "O", "its_metals_(and_how_many_O_each_has)": "Ga at 1.91 Å (5 O), Ga at 1.94 Å (5 O), In at 2.10 Å (6 O)", "Bader_charge_e": -1.28}], "from_the_chosen_site_Å": 3.81, "film's_change": {"furthest_move": "O by 1.25 Å", "move_over_0.5_Å": "6 O and 2 Ga", "bonds_broken": "3 Ga–O", "bonds_made": "4 Ga–O"}, "atoms_within_3.5_Å_xyz": "O 0.00 0.00 0.00; Ga -1.73 -0.62 0.56; Ga 0.63 0.72 1.69; In 1.44 -1.46 -0.44; O -1.27 0.49 2.13; O 2.37 0.37 0.93; O -0.91 -2.41 0.66; O -3.08 0.35 -0.44; O 2.72 -0.10 -1.68; O 0.23 2.54 1.96; Ga 2.86 1.50 -0.60; O 0.31 -2.71 -1.83; O -1.65 0.73 -2.92; O 1.65 -2.77 1.25", "its_own_atoms'_wavenumbers_cm⁻¹": [586, 486, 372], "highest_filled_Kohn–Sham_level,_where_it's_over_the_valence_edge_and_lies_at_the_defect,_from_the_conduction_edge_eV": {"r²SCAN": -1.45, "HSE06": -2.58, "DD-PBE0": -3.78, "HISS": -3.6, "HSE06, relaxed": -2.62}, "formation_energy_eV": {"r²SCAN": -1.73, "HSE06": -1.83, "DD-PBE0": -2.77, "HISS": -2.48, "HSE06, relaxed": -1.89}, "of_which_the_images'_correction_in_r²SCAN_eV": 0.39, "to_add_for_a_free_energy_eV": {"against": "0.2 bar of O₂"}}], "between_the_charges'_forms_in_r²SCAN_Å": {"0 and −1": 2.0, "0 and −2": 2.2, "−1 and −2": 0.9}, "levels_from_the_conduction_edge_eV": {"(0/−2)": {"r²SCAN": -1.34, "HSE06": -1.48, "DD-PBE0": -1.93, "HISS": -1.75, "HSE06, relaxed": -1.5}, "(0/−1)": {"r²SCAN": -1.06, "HSE06": -1.03, "DD-PBE0": -1.47, "HISS": -1.25, "HSE06, relaxed": -1.03}, "(−1/−2)": {"r²SCAN": -1.63, "HSE06": -1.93, "DD-PBE0": -2.39, "HISS": -2.25, "HSE06, relaxed": -1.96}}, "those_levels_over_the_valence_edge_eV": {"(0/−2)": {"r²SCAN": 0.67, "HSE06": 1.67, "DD-PBE0": 2.41, "HISS": 2.42, "HSE06, relaxed": 1.67}, "(0/−1)": {"r²SCAN": 0.96, "HSE06": 2.11, "DD-PBE0": 2.87, "HISS": 2.92, "HSE06, relaxed": 2.13}, "(−1/−2)": {"r²SCAN": 0.39, "HSE06": 1.22, "DD-PBE0": 1.95, "HISS": 1.93, "HSE06, relaxed": 1.21}}, "correlation_energy_U,_the_second_electron's_level_less_the_first's_eV": {"r²SCAN": -0.57, "HSE06": -0.9, "DD-PBE0": -0.92, "HISS": -0.99, "HSE06, relaxed": -0.93}, "stablest_of_these_charges_at_the_conduction_edge,_before_any_hop": {"r²SCAN": "−2", "HSE06": "−2", "DD-PBE0": "−2", "HISS": "−2", "HSE06, relaxed": "−2"}, "those_methods_agree_on_it": true, "notes": ["At charge −1, r²SCAN's search also reached a form that is 0.33 eV lower, but isn't counted, as it traps its charge on other atoms."], "note_on_the_runs": "A run of rough relaxations has up to four, with the time of all and the steps of the longest.", "run_times": ["rough r²SCAN relaxations of a search, in our DFT code, 43 runs (180 to 181 atoms): 109 to 2,223 s each on 4 vCPUs (AMD EPYC, Intel Xeon).", "relaxations with a learned potential, and not DFT, 2 runs (181 atoms): 5 to 6 s each on one shared H100.", "r²SCAN relaxation and single point, in our DFT code, 7 runs (180 to 181 atoms): 176 to 1,025 s each on 8 vCPUs (AMD EPYC, Intel Xeon).", "single points in HSE06, DD-PBE0, HISS, with the search for lower states, in our DFT code, 4 runs (181 atoms): 50 to 153 s each on one H100.", "HSE06 relaxation and single point, in our DFT code, 5 runs (181 atoms): 26 to 69 s each on one H100.", "r²SCAN force constants by finite differences, in our DFT code, 3 runs (180 to 181 atoms): 256 to 662 s each on 8 vCPUs (AMD EPYC, Intel Xeon).", "the molecule O₂ in each method, in our DFT code (2 atoms): 52 s on one H200.", "rough r²SCAN relaxations of a search, in our DFT code (180 atoms): 13 s on one H200.", "r²SCAN relaxation and single point, in our DFT code (180 atoms): 11 s on one H200.", "single points in HSE06, DD-PBE0, HISS, with the search for lower states, in our DFT code (180 atoms): 37 s on one H200.", "HSE06 relaxation and single point, in our DFT code (180 atoms): 20 s on one H200.", "single points in r²SCAN, HSE06, DD-PBE0, HISS, with the search for lower states, in our DFT code (180 atoms): 137 s on one H200.", "single points in HSE06, with the search for lower states, in our DFT code (180 atoms): 36 s on one H200."]}